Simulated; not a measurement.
{"formula": "K", "space_group": "Cmcm", "property": "relaxed structure and formation energy", "method": {"name": "r²SCAN", "program": "dft", "known_error": "On elements in our tests, it missed measured volumes by 1.5% on average. Its competing phases and elements may have used any of our builds. Put on one zero, their energies agreed within 0.13 meV per atom in nine of ten, but about one magnetic run in fifty ended in another state."}, "notes": ["DFT took every step of the relaxation. No distortion of lower symmetry was looked for, except any that an order of spins or orbitals brings, so the crystal may be unstable against one.", "The hull is built from a list of measured and predicted phases of these elements, in the same method. Most of those were relaxed by a learned potential and then loosely by DFT, which in a few left the potential's cell as it was.", "The states at the Fermi level are averaged over about 0.1 eV.", "A label such as K1 counts that element's sites, in the structure's order.", "The crystal's structure is within 0.1 Å of space group P6_3/mmc.", "The formation energy is relative to bcc K."], "caution": "Some of these results are doubtful; see the notes after them.", "values": {"formation_energy_eV_per_atom": 0.0, "energy_above_hull_meV_per_atom": 0, "cohesive_energy_eV_per_atom": 0.85, "band_gap_eV": 0.0, "states_at_fermi_level_per_eV_per_atom": 0.74, "unenhanced_sommerfeld_coefficient_mJ_per_K2_per_mol_of_atoms": 1.75, "density_g_per_cm3": 0.85, "volume_Å3_per_atom": 76.78, "magnetic_order": "none", "dimensions_of_bonding": 3, "is_polar": false, "nearest_neighbours_Å": {"K–K": 4.76}, "neighbours": {"K1": "12 K (4 at 4.76, 4 at 4.77 and 4 at 4.79 Å) [cuboctahedron]", "K2": "12 K (4 at 4.76, 4 at 4.77 and 4 at 4.79 Å) [anticuboctahedron]"}}, "measured": ["Measured on K (bcc, Im-3m): Sommerfeld coefficient 2.08 mJ/(K²·mol of atoms) (low-temperature heat capacity).", "Measured on K (bcc, Im-3m): Sommerfeld coefficient 2.1 mJ/(K²·mol of atoms).", "Measured on K (Im-3m): Sommerfeld coefficient 2.08 mJ/(K² mol of atoms) (from the heat capacity).", "Measured on K (bcc, Im-3m): band gap 0 eV (a metal, no gap).", "Measured on K (Im-3m): cohesive energy 0.93 eV per atom (heat of sublimation).", "Measured on K (Im-3m): cohesive energy 89 kJ/mol.", "Measured on K (Im-3m): density 0.862 g/cm³ (at STP).", "Measured on K (cubic, Im-3m): density 0.86 g/cm³ (293 K).", "Measured on K (bcc, Im-3m): density 0.86 g/cm³.", "Measured on K (Im-3m): volume 75.62 Å³/atom (diffraction).", "Measured on K (Im-3m): volume 71.77 Å³/atom (66 K, diffraction)."], "structure": {"cell": {"a": 4.791, "b": 8.218, "c": 15.599}, "sites": [["K", "4a", 0, 0, 0], ["K", "4c", 0, 0.3381, 0.25]], "relaxed_in": "r²SCAN", "before_relaxation": {"source": "a calculated one from the Materials Project", "space_group": "Pnma", "cell": {"a": 10.817, "b": 5.432, "c": 10.922}, "sites": [["K", "4c", 0.0299, 0.25, 0.1613], ["K", "4c", 0.1537, 0.25, 0.5676]]}}, "notes_on_the_results": {"notes": ["The crystal's relaxation began in space group Pnma with 8 atoms in the primitive cell, and ended within 0.03 Å of the higher symmetry of space group Cmcm.", "Started from a learned potential's guess instead, DFT relaxes the crystal into another form, which isn't clearly lower.", "Another structure of this formula, one from the Materials Project in space group Fm-3m, is level with the crystal, and has nearly the same volume.", "No moments survive from a start with parallel spins."]}, "run_times": {"relaxation_and_ground_state": ["r²SCAN single point, 3 runs (spin-polarised): from 29 s (4 atoms, 32 k-points) to 58 s (8 atoms, 20 k-points) on 4 vCPUs, summing to 2.1 min.", "r²SCAN relaxation, 5 runs: from 14 s (8 atoms, 64 k-points, 6 steps) to 47 s (8 atoms, 72 k-points, spin-polarised, 7 steps) on 16 vCPUs (AMD EPYC), summing to 2.2 min.", "r²SCAN relaxation, 3 runs: from 18 s (8 atoms, 24 k-points, 5 steps) to 40 s (4 atoms, 128 k-points, 7 steps) on 4 vCPUs, summing to 93 s.", "r²SCAN single point with band energies (4 atoms, 192 k-points, bands at 154 k-points): 16 s on 4 vCPUs (AMD EPYC).", "Together these used 51 vCPU-minutes."]}}